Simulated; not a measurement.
{"material": "amorphous SiO₂/largely crystalline HfO₂ with an oxide layer of Th, at 3.6×10¹⁴ cations/cm²", "family": "thinner and thicker dipole layers between amorphous silica and largely crystalline hafnia", "design": {"dopant": "Th", "codopant": null, "share": 50, "cations": 4}, "added_cations_1e14_per_cm2": {"Th": 3.63}, "method": "Learned potentials made this structure. NEP89 quenched the two films, and PET-MAD relaxed them, and then, with every mass set to 25 u, melted the middle of the stack at 5000 K, held it at 3200 K for 4.5 ps, cooled it to 1400 K in 9 ps and then to 100 K, and relaxed it. r²SCAN at 500 eV (PAW, Γ point, dipole correction) then relaxed it for up to 12 steps, towards 0.12 eV/Å. Atoms tagged 0 stayed where the potentials put them, and those tagged 2 moved as one body. The undoped stacks' and crystalline oxides' values were calculated beforehand in the DFT code, with the same PAW files. A threshold shift is the vacuum step of a blank, which is the same stack with a layer of HfO₂, less this stack's. The blank's layer has as many cations as this one. What HSE06 adds to the blank is taken from a blank with eight. No cell was tested for whether bonds still join the silica to the hafnia.", "check_against_measurements": "At this dose the method failed its check. With La, Al and Y, mean shifts from the blank were 0.165 V off, where predicting no shift gives 0.166, though the three came out in the measured order. From the stack with no layer, which wasn't the check's zero, they were 0.05 V off. The measured values were interpolated or scaled from other doses, and the other elements and quantities are unchecked at this one. No measured shift was compared for Th.", "limits": "There is no silicon channel, gate metal or fixed charge, and the layer was put at the interface by hand. The potentials have no explicit long-range electrostatics. PET-MAD's energies favour large dipoles more than r²SCAN's do, so it probably exaggerates differences between layers. The slab's free faces can set its gap. The melt's height is fixed by an assumed volume for each oxide, which the added thickness mostly repeats.", "note": "This is one small glass. Its step scatters from glass to glass by 0.6 to 1.2 V, depending on the layer, so only the mean of many is a prediction. A state's shares are as the DFT code divides it among the atoms, and another division would give other shares.", "zero_of_the_shifts": "The blank only adds HfO₂ to HfO₂, which should shift nothing, yet its vacuum step lies 0.21 ± 0.05 V from that of the stack with no layer, for an unknown cause. So the zero of these shifts is unsure by about that much, and those from the blank were mostly more negative than the measured ones.", "threshold_shift_of_all_cells_V": {"mean": -0.391, "standard_error": 0.071, "cells": 128, "mean_from_the_stack_with_no_layer": -0.178}, "r2SCAN": {"vacuum_step_hafnia_less_silica_eV": -1.359, "slab_gap_eV": 3.861, "highest_filled_state_shares": {"O": 0.93, "Si": 0.01, "Hf": 0.03, "Th": 0.03}, "lowest_empty_state_shares": {"O": 0.41, "Si": 0.0, "Hf": 0.58, "Th": 0.01}, "threshold_shift_V": 0.36, "largest_force_left_eV_per_angstrom": 1.592, "dopants": {"Th": {"effective_coordination_number": 5.03, "oxygen_bond_angstrom": 2.288, "share_of_its_oxygens_on_Si": 0.68, "share_of_its_oxygens_on_Hf": 0.42}}, "Si_O_Si_bridges": 41, "oxygens_on_one_Si": 14, "O_O_bonds": 0}, "structure_from_the_learned_potentials": {"cell_angstrom": [10.5, 10.5, 28.0], "elements": "O O Si O O O O Si Si O O Si O O O Si O O Si Si Si O O Si O O O Si O O Si Si O O O O O Si Si O O O Si Si O O Si O O Si O O O O O O O O O Si O Si Si O O O O Si Si O O Si O Hf O Hf O Hf Hf O O Hf Hf O O O O Hf O O O O O O O Hf O Hf O Hf O Hf O O Hf O O Hf O O O Hf O Hf O O O O O Hf O O O Hf O O O O Hf Hf O Hf Hf Hf O O O Hf O O O O O Hf Th O O O Th Th Th O O O O O", "tags": "011101000101001110010010000011001100010010101110111010100001101011110111112211121121222211222112111112122111222222221111121112121221121222211222111111111111", "positions_angstrom": [[2.293, 9.936, 7.149], [7.155, 2.656, 11.002], [5.855, 7.447, 12.283], [2.925, 5.468, 10.693], [10.026, 10.475, 7.354], [1.963, 7.074, 12.684], [7.614, 9.796, 6.045], [3.198, 8.731, 6.555], [0.568, 2.601, 8.622], [1.295, 4.47, 12.35], [9.346, 1.275, 5.257], [2.803, 8.487, 12.797], [1.461, 1.271, 8.63], [9.196, 4.045, 5.389], [9.128, 2.35, 15.806], [7.014, 6.205, 9.627], [4.379, 8.124, 12.516], [6.15, 9.936, 8.201], [1.002, 10.329, 8.049], [7.854, 2.509, 14.796], [3.392, 6.002, 7.431], [3.493, 7.612, 7.708], [7.516, 4.028, 14.193], [0.441, 7.893, 5.754], [5.853, 1.203, 6.239], [0.282, 7.858, 7.396], [1.754, 5.787, 7.498], [6.083, 5.442, 6.696], [8.216, 7.322, 9.711], [5.203, 2.543, 12.74], [0.398, 6.431, 8.206], [9.341, 2.633, 6.178], [9.058, 6.319, 12.053], [4.278, 3.178, 10.409], [2.081, 8.043, 5.483], [0.166, 2.857, 7.08], [4.703, 9.292, 6.073], [3.158, 4.172, 9.745], [6.062, 10.117, 6.585], [10.09, 9.16, 5.173], [0.534, 2.295, 13.72], [6.029, 2.026, 8.7], [0.086, 3.714, 13.086], [9.2, 10.286, 5.949], [0.822, 9.485, 9.406], [1.685, 3.598, 9.32], [0.694, 9.636, 11.002], [9.614, 5.577, 7.611], [9.975, 8.545, 11.339], [5.486, 2.368, 11.179], [9.656, 2.808, 9.512], [6.267, 6.156, 8.139], [6.252, 6.39, 13.497], [4.55, 5.86, 6.23], [2.175, 9.356, 11.565], [10.116, 6.56, 5.243], [7.469, 5.895, 5.923], [5.995, 3.833, 6.7], [8.076, 2.392, 7.158], [6.406, 0.55, 9.365], [10.476, 0.372, 11.747], [9.087, 5.544, 6.034], [8.545, 3.468, 10.565], [3.85, 4.76, 8.401], [3.687, 5.235, 13.178], [4.64, 7.368, 17.102], [5.97, 6.633, 10.824], [2.444, 5.584, 12.241], [6.465, 2.39, 7.182], [7.842, 4.807, 9.92], [0.225, 6.53, 9.803], [9.483, 7.116, 10.724], [6.467, 7.058, 18.868], [8.189, 0.505, 18.76], [4.662, 0.427, 20.817], [8.154, 1.689, 22.396], [1.144, 2.048, 16.95], [1.122, 6.008, 18.662], [2.848, 3.264, 17.316], [6.4, 2.84, 22.825], [9.378, 3.546, 11.963], [6.362, 8.524, 17.513], [9.9, 4.274, 21.294], [6.999, 8.614, 12.377], [4.661, 5.676, 20.812], [9.907, 0.398, 22.77], [1.15, 0.432, 20.813], [4.656, 6.936, 22.393], [2.91, 7.087, 18.955], [6.385, 9.737, 19.188], [9.91, 8.089, 22.823], [8.157, 8.405, 21.01], [4.659, 8.403, 21.005], [4.594, 2.192, 17.434], [8.131, 4.407, 17.212], [4.655, 1.689, 22.396], [6.629, 1.752, 18.76], [4.635, 5.925, 18.653], [8.013, 9.802, 17.192], [6.29, 3.307, 17.53], [2.462, 9.37, 14.125], [1.152, 1.689, 22.395], [3.167, 3.134, 15.357], [1.151, 3.156, 21.004], [1.153, 6.94, 22.39], [2.906, 9.775, 19.157], [9.894, 4.541, 19.13], [10.003, 3.37, 17.32], [6.41, 0.398, 22.768], [4.654, 3.15, 21.001], [2.903, 5.647, 22.756], [9.907, 9.526, 21.297], [8.15, 5.682, 20.813], [2.902, 4.27, 21.291], [8.151, 3.155, 21.006], [1.145, 5.68, 20.81], [6.357, 4.566, 19.175], [2.982, 4.569, 19.051], [4.799, 4.665, 17.015], [9.827, 8.549, 17.166], [1.475, 10.017, 17.032], [2.904, 8.087, 22.822], [2.779, 1.797, 18.922], [4.613, 0.686, 18.717], [9.757, 1.815, 18.629], [6.405, 5.647, 22.769], [9.816, 7.053, 18.752], [6.404, 8.088, 22.827], [2.948, 8.531, 17.528], [6.41, 9.522, 21.299], [8.162, 0.431, 20.815], [1.142, 0.707, 18.634], [8.176, 5.885, 18.646], [6.403, 4.274, 21.296], [7.969, 1.343, 13.695], [9.902, 2.84, 22.823], [2.904, 0.397, 22.764], [8.156, 6.936, 22.397], [2.903, 2.838, 22.821], [1.126, 4.619, 17.187], [9.976, 9.75, 18.997], [1.156, 8.406, 20.999], [9.9, 5.648, 22.765], [2.907, 9.522, 21.296], [0.951, 0.468, 14.87], [1.176, 7.489, 17.142], [5.493, 0.753, 10.734], [10.074, 4.742, 14.265], [4.907, 3.993, 14.37], [8.403, 6.081, 14.12], [8.218, 10.457, 12.024], [4.691, 9.836, 17.224], [6.496, 2.43, 15.705], [8.127, 7.273, 16.779], [7.879, 0.229, 9.899], [10.021, 9.351, 15.308]]}, "structure_after_r2SCAN": {"cell_angstrom": [10.5, 10.5, 28.0], "elements": "O O Si O O O O Si Si O O Si O O O Si O O Si Si Si O O Si O O O Si O O Si Si O O O O O Si Si O O O Si Si O O Si O O Si O O O O O O O O O Si O Si Si O O O O Si Si O O Si O Hf O Hf O Hf Hf O O Hf Hf O O O O Hf O O O O O O O Hf O Hf O Hf O Hf O O Hf O O Hf O O O Hf O Hf O O O O O Hf O O O Hf O O O O Hf Hf O Hf Hf Hf O O O Hf O O O O O Hf Th O O O Th Th Th O O O O O", "tags": "011101000101001110010010000011001100010010101110111010100001101011110111112211121121222211222112111112122111222222221111121112121221121222211222111111111111", "positions_angstrom": [[2.293, 9.936, 7.149], [6.982, 2.721, 10.886], [5.74, 7.118, 12.254], [2.903, 5.433, 10.67], [10.026, 10.475, 7.354], [1.787, 7.058, 12.53], [7.614, 9.796, 6.045], [3.198, 8.731, 6.555], [0.568, 2.601, 8.622], [1.001, 4.572, 12.134], [9.346, 1.275, 5.257], [2.807, 8.286, 12.864], [1.461, 1.271, 8.63], [9.196, 4.045, 5.389], [9.086, 1.949, 15.159], [7.033, 6.139, 9.595], [4.315, 7.878, 12.436], [6.15, 9.936, 8.201], [1.002, 10.329, 8.049], [7.7, 2.194, 14.33], [3.392, 6.002, 7.431], [3.493, 7.612, 7.708], [7.368, 3.739, 13.843], [0.441, 7.893, 5.754], [5.853, 1.203, 6.239], [0.282, 7.858, 7.396], [1.754, 5.787, 7.498], [6.083, 5.442, 6.696], [8.216, 7.283, 9.798], [5.029, 2.234, 12.615], [0.398, 6.431, 8.206], [9.341, 2.633, 6.178], [9.086, 6.205, 12.079], [4.187, 3.096, 10.347], [2.081, 8.043, 5.483], [0.166, 2.857, 7.08], [4.703, 9.292, 6.073], [3.129, 4.147, 9.71], [6.062, 10.117, 6.585], [10.09, 9.16, 5.173], [0.656, 2.29, 13.365], [6.029, 2.026, 8.7], [-0.025, 3.652, 12.926], [9.2, 10.286, 5.949], [0.928, 9.503, 9.46], [1.648, 3.618, 9.292], [0.758, 9.558, 11.053], [9.614, 5.577, 7.611], [10.075, 8.408, 11.28], [5.396, 2.241, 11.074], [9.63, 2.735, 9.488], [6.267, 6.156, 8.139], [5.998, 5.92, 13.34], [4.55, 5.86, 6.23], [2.179, 9.43, 11.832], [10.116, 6.56, 5.243], [7.469, 5.895, 5.923], [5.995, 3.833, 6.7], [8.076, 2.392, 7.158], [6.427, 0.538, 9.344], [10.481, 0.196, 11.896], [9.087, 5.544, 6.034], [8.45, 3.369, 10.485], [3.85, 4.76, 8.401], [3.335, 5.18, 13.225], [4.548, 7.216, 16.346], [5.921, 6.47, 10.747], [2.245, 5.55, 12.148], [6.465, 2.39, 7.182], [7.892, 4.765, 9.812], [0.243, 6.433, 9.796], [9.521, 6.961, 10.751], [6.361, 6.918, 18.128], [8.076, 0.335, 18.067], [4.554, 0.263, 20.116], [8.046, 1.525, 21.695], [1.013, 1.862, 16.312], [1.027, 5.874, 17.945], [2.7, 3.043, 16.758], [6.292, 2.676, 22.124], [9.225, 3.43, 11.905], [6.243, 8.386, 16.775], [9.792, 4.111, 20.593], [6.931, 8.18, 12.561], [4.553, 5.513, 20.111], [9.799, 0.235, 22.07], [1.043, 0.268, 20.112], [4.548, 6.773, 21.692], [2.795, 6.942, 18.11], [6.252, 9.556, 18.472], [9.802, 7.926, 22.122], [8.049, 8.241, 20.309], [4.551, 8.24, 20.304], [4.504, 2.088, 16.964], [8.019, 4.262, 16.481], [4.547, 1.525, 21.695], [6.52, 1.575, 18.273], [4.522, 5.814, 17.942], [7.95, 9.591, 16.509], [6.21, 3.087, 17.037], [2.647, 8.909, 14.374], [1.044, 1.526, 21.694], [3.094, 2.77, 14.869], [1.043, 2.992, 20.303], [1.045, 6.776, 21.689], [2.769, 9.591, 18.358], [9.781, 4.395, 18.391], [9.921, 3.253, 16.518], [6.303, 0.235, 22.067], [4.546, 2.987, 20.3], [2.795, 5.483, 22.055], [9.799, 9.363, 20.596], [8.042, 5.519, 20.112], [2.794, 4.106, 20.59], [8.043, 2.992, 20.305], [1.038, 5.516, 20.109], [6.308, 4.453, 18.526], [2.898, 4.427, 18.41], [4.771, 4.502, 16.392], [9.836, 8.464, 16.45], [1.024, 9.784, 16.413], [2.796, 7.923, 22.121], [2.615, 1.596, 18.294], [4.466, 0.456, 18.051], [9.578, 1.679, 17.886], [6.297, 5.483, 22.068], [9.708, 6.939, 18.005], [6.296, 7.925, 22.126], [2.821, 8.383, 16.589], [6.302, 9.358, 20.598], [8.054, 0.268, 20.114], [0.947, 0.552, 17.988], [8.084, 5.749, 17.953], [6.295, 4.11, 20.595], [7.688, 1.067, 13.194], [9.794, 2.677, 22.122], [2.796, 0.234, 22.063], [8.048, 6.773, 21.696], [2.795, 2.675, 22.12], [1.09, 4.446, 16.544], [9.82, 9.608, 18.392], [1.048, 8.243, 20.298], [9.793, 5.484, 22.065], [2.799, 9.359, 20.596], [0.81, 0.328, 14.23], [1.041, 7.259, 16.343], [5.413, 0.638, 10.615], [9.927, 4.417, 14.272], [4.824, 3.871, 14.046], [8.195, 5.851, 14.1], [8.236, 9.906, 11.96], [4.599, 9.704, 16.481], [6.459, 2.04, 15.354], [8.007, 7.034, 16.03], [7.88, 0.211, 9.93], [9.843, 9.13, 14.482]]}, "run_times": ["melt and quench of 2 cells with the learned potential PET-MAD, 64 runs (156 atoms): 2,173 to 4,870 s each on 4 vCPUs (AMD EPYC, Intel Xeon).", "r²SCAN relaxation, 128 runs (156 atoms): 116 to 802 s each on 16 vCPUs (AMD EPYC, Intel Xeon).", "HSE06 single point, 4 runs (156 atoms): 356 to 681 s each on 16 vCPUs (AMD EPYC, Intel Xeon)."]}